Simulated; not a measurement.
{"formula": "YAgTe2", "space_group": "P-42_1m", "property": "phonon spectrum", "method": {"name": "harmonic phonons by finite displacements in r²SCAN+rVV10", "program": "The DFT code for the forces and phonopy 4.13 for the interpolation, with our own scripts for the force constants and sums", "known_error": "In our tests of r²SCAN on insulators without moments, the highest optical frequency at Γ, without any longitudinal shift, was typically 1.3% from the measured one (91 crystals) and the entropy at 298 K 1.2% (62), with nine in ten within about 6 and 4%, but one soft polar mode was 30% too low."}, "notes": ["The force constants are from frozen waves at 7 distinct wavevectors, on a superlattice that is at least 16 Å across.", "The LO–TO splitting is from Born charges and ε∞ found by perturbation theory with r²SCAN.", "The optical frequencies at Γ are without the shift of the longitudinal modes.", "The sums over the modes are given whether or not the crystal survives to each temperature, and leave out anharmonicity and thermal expansion.", "An instability between the calculated wavevectors could be missed, as could a weak one to a uniform strain.", "The Debye temperature is that of a Debye spectrum with the same mean frequency, and can lie far from the usual one, which rests on the sound waves.", "The dispersion's lines are in the reciprocal axes of the conventional cell, and run from Γ up to the wave that doubles the primitive cell. A point with * is interpolated, which is least sure for the lowest branches, and can make a real mode imaginary. At ζ = 0 the longitudinal modes have their shift for that direction.", "The values leave out spin–orbit coupling.", "The remaining notes are on the crystal's structure and ground state.", "r²SCAN+rVV10 puts Cu's and Ag's filled d levels too high, so such a compound's gap is typically 0.6 to 1.1 eV too narrow, and can close."], "caution": "The crystal's structure or ground state is in some doubt; see the notes after the results.", "structure": {"cell": {"a": 7.114, "c": 4.633}, "sites": [["Ag", "2a", 0, 0, 0], ["Y", "2c", 0, 0.5, 0.2001], ["Te", "4e", 0.2026, 0.7026, 0.7129]], "relaxed_in": "r²SCAN+rVV10", "starting_structure": "a calculated one from the Materials Project"}, "values": {"has_imaginary_modes": false, "highest_frequency_cm-1": 197, "optical_frequencies_at_gamma_cm-1": [40, 42, 42, 63, 68, 68, 77, 80, 110, 110, 110, 113, 113, 131, 138, 149, 154, 155, 155, 165, 165], "highest_longitudinal_frequency_at_gamma_cm-1": 197, "frequencies_at_zone_boundary_cm-1": {"A": [32, 32, 34, 34, 67, 67, 67, 67, 85, 85, 92, 92, 99, 99, 111, 111, 132, 132, 142, 142, 170, 170, 170, 170], "X": [36, 36, 38, 38, 53, 53, 76, 76, 80, 80, 89, 89, 105, 105, 112, 112, 123, 123, 147, 147, 158, 158, 189, 189], "M": [36, 36, 41, 41, 41, 41, 54, 54, 86, 86, 97, 97, 108, 108, 113, 113, 141, 141, 153, 153, 158, 158, 164, 164], "R": [36, 36, 42, 42, 55, 55, 63, 63, 75, 75, 99, 99, 105, 105, 116, 116, 134, 134, 142, 142, 165, 165, 171, 171], "Z": [36, 36, 42, 47, 47, 63, 80, 80, 87, 87, 94, 94, 101, 105, 113, 113, 123, 131, 143, 143, 165, 167, 167, 176]}, "dispersion_cm-1": {"(ζ, 0, 0)": {"ζ = 0": [0, 0, 0, 40, 42, 43, 63, 68, 68, 77, 80, 110, 110, 111, 113, 119, 131, 138, 149, 154, 155, 158, 165, 197], "ζ = 1/8*": [12, 14, 19, 40, 44, 46, 60, 67, 70, 77, 82, 108, 110, 110, 112, 119, 129, 138, 147, 149, 158, 158, 171, 196], "ζ = 1/4*": [23, 25, 33, 39, 51, 53, 59, 65, 72, 78, 86, 106, 107, 109, 111, 119, 125, 132, 144, 148, 158, 158, 178, 195], "ζ = 3/8*": [31, 32, 38, 39, 51, 56, 68, 73, 75, 78, 87, 101, 104, 108, 109, 116, 123, 126, 146, 148, 158, 159, 185, 192], "ζ = 1/2": [36, 36, 38, 38, 53, 53, 76, 76, 80, 80, 89, 89, 105, 105, 112, 112, 123, 123, 147, 147, 158, 158, 189, 189]}, "(ζ, ζ, 0)": {"ζ = 0": [0, 0, 0, 40, 42, 43, 63, 68, 68, 77, 80, 110, 110, 111, 113, 119, 131, 138, 149, 154, 155, 158, 165, 197], "ζ = 1/8*": [15, 17, 27, 39, 43, 53, 59, 64, 72, 78, 83, 106, 109, 111, 113, 119, 126, 138, 146, 149, 155, 165, 167, 196], "ζ = 1/4*": [27, 30, 38, 39, 43, 53, 58, 73, 80, 83, 90, 90, 108, 112, 114, 114, 121, 138, 147, 149, 156, 165, 169, 190], "ζ = 3/8*": [33, 37, 38, 41, 42, 50, 55, 61, 81, 85, 95, 97, 108, 109, 113, 113, 130, 140, 148, 150, 157, 164, 165, 178], "ζ = 1/2": [36, 36, 41, 41, 41, 41, 54, 54, 86, 86, 97, 97, 108, 108, 113, 113, 141, 141, 153, 153, 158, 158, 164, 164]}, "(0, 0, ζ)": {"ζ = 0": [0, 0, 0, 40, 42, 42, 63, 68, 68, 77, 80, 110, 110, 110, 113, 113, 131, 149, 150, 155, 155, 165, 165, 190], "ζ = 1/8*": [16, 16, 28, 40, 42, 42, 67, 69, 69, 79, 81, 106, 106, 109, 114, 114, 131, 145, 152, 152, 155, 166, 166, 188], "ζ = 1/4*": [30, 30, 41, 41, 41, 49, 71, 71, 77, 84, 85, 101, 101, 107, 114, 114, 130, 141, 148, 148, 160, 166, 166, 184], "ζ = 3/8*": [36, 36, 42, 44, 44, 60, 76, 76, 90, 91, 93, 93, 94, 104, 113, 113, 129, 134, 144, 144, 163, 167, 167, 179], "ζ = 1/2": [36, 36, 42, 47, 47, 63, 80, 80, 87, 87, 94, 94, 101, 105, 113, 113, 123, 131, 143, 143, 165, 167, 167, 176]}}, "density_of_states": {"bin_width_cm-1": 10, "percent_of_modes": [0, 0, 1, 10, 7, 6, 6, 6, 6, 6, 8, 9, 4, 4, 6, 5, 7, 4, 2, 0]}, "mean_frequency_cm-1": 100, "mean_frequency_by_element_cm-1": {"Ag": 67, "Y": 128, "Te": 103}, "debye_temperature_of_the_mean_frequency_K": 192, "widest_gap_cm-1": 0, "zero_point_energy_meV_per_atom": 18.6, "vibrational_free_energy_meV_per_atom": {"50 K": 17, "100 K": 9, "200 K": -22, "298 K": -65, "600 K": -240, "1000 K": -533}, "vibrational_entropy_J_per_K_mol_atoms": {"50 K": 9.3, "100 K": 21.3, "200 K": 36.9, "298 K": 46.5, "600 K": 63.7, "1000 K": 76.4}, "isochoric_heat_capacity_J_per_K_mol_atoms": {"50 K": 13.6, "100 K": 20.6, "200 K": 23.7, "298 K": 24.4, "600 K": 24.8, "1000 K": 24.9}, "isochoric_specific_heat_at_298_K_J_per_g_K": 0.216, "mean_on_site_force_constant_N_per_m": {"Ag": 34, "Y": 97, "Te": 93}, "rms_displacement_along_one_axis_at_298_K_Å": {"Ag": 0.16, "Y": 0.108, "Te": 0.11}, "rms_displacement_along_one_axis_at_0_K_Å": {"Ag": 0.053, "Y": 0.043, "Te": 0.04}, "rms_displacement_by_axis_at_298_K_Å": {"Ag": {"c": 0.165, "perpendicular to c": 0.158}, "Y": {"c": 0.108, "perpendicular to c": 0.108}, "Te": {"c": 0.11, "perpendicular to c": 0.11}}}, "ground_state": {"method": "r²SCAN+rVV10", "program": "dft", "energy_above_hull_meV_per_atom": 2, "magnetic_order": "none"}, "notes_on_the_results": {"notes": ["The zone's boundary is listed only where a wave doubles the cell. The softest mode there has 53% of its kinetic energy on Te, 29% on Ag and 18% on Y. Ag moves furthest.", "The spectrum has no gap wider than 6 cm⁻¹.", "The remaining notes are on the crystal's structure and ground state.", "Only estimates put some other structures of this formula higher, so one may still be lower. They rest on stored DFT results in the DFT code's r²SCAN, shifted by a fit to the scale of the DFT code's r²SCAN+rVV10. Only the shift depends on structures that a learned potential relaxed."]}, "run_times": {"this_property": ["r²SCAN+rVV10 single point (8 atoms, 128 k-points): 23 s on 4 vCPUs (AMD EPYC).", "r²SCAN+rVV10 single point, 26 runs: from 10 s (8 atoms, 128 k-points) to 25 s (16 atoms, 64 k-points) on 16 vCPUs (AMD EPYC), summing to 7.9 min.", "r²SCAN+rVV10 single point, 20 runs: from 16 s (16 atoms, 64 k-points) to 1.7 min (32 atoms, 32 k-points) on 16 vCPUs, summing to 17 min.", "r²SCAN DFPT permittivity and Born charges with their ground state (8 atoms, 90 k-points, further k-points of its own for the field's response): 39 s on 16 vCPUs (AMD EPYC).", "phonopy, phonon spectrum and thermal properties from given force constants (8 atoms): 2 s on 4 vCPUs (AMD EPYC).", "phonopy, phonon density of states from given force constants (8 atoms): 2 s on 4 vCPUs (AMD EPYC).", "phonopy, phonon dispersion from given force constants (8 atoms): 2 s on 4 vCPUs (AMD EPYC).", "Together these used 6.7 vCPU-hours."]}}